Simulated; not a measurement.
{"formula": "Ca3In2Si3O12", "space_group": "Ia-3d", "property": "point defect", "of": {"defect": "O vacancy"}, "method": {"name": "HSE06 supercell at one k-point, with the atoms held where r²SCAN left them after a search in PBEsol, and corrected for its size", "program": "VASP 6.6.1, with our DFT code for the band gap and the permittivities, and pydefect 0.10.1 for the correction", "known_error": "Seven anion vacancies' levels were 0.5 eV from measured ones on average."}, "notes": ["Charges from +2 to 0 were calculated, in a supercell of 80 atoms whose images lie 10.7 Å apart. There, at one mean-value k-point, away from Γ, VASP relaxed six defect structures with PBEsol, and then, with r²SCAN, the best at each charge that the defect held. A relaxation stops, often at its first step in the second functional, once it is predicted to gain under 4 meV more in the first or 8 meV in the second, and that gain is counted. One that runs out of steps may have up to 50 meV left. The size correction (after Kumagai and Oba) uses a static permittivity of 9.6.", "The remaining notes are on the crystal's structure and ground state.", "The gap in r²SCAN is typically 20 to 30% too narrow, by our tests."], "caution": "Some of these results are doubtful; see the notes after them.", "structure": {"cell": {"a": 12.331}, "sites": [["Ca", "24c", 0.125, 0, 0.25], ["In", "16a", 0, 0, 0], ["Si", "24d", 0.375, 0, 0.25], ["O", "96h", 0.0404, 0.0528, 0.6611]], "relaxed_in": "r²SCAN", "starting_structure": "a calculated one from the Materials Project"}, "values": {"host_band_gap_eV": 5.66, "stable_charges": [2, 0], "further_charges_may_be_stable": true, "transition_levels": [{"charges": "+2/0", "above_valence_band_eV": 3.37, "below_conduction_band_eV": 2.29}]}, "ground_state": {"method": "r²SCAN", "program": "our DFT code", "energy_above_hull_meV_per_atom": 0, "magnetic_order": "none"}, "notes_on_the_results": {"notes": ["VASP then ran HSE06 on three of the defect's structures and on the perfect cell, with the atoms held. Those are the states that were stable in r²SCAN or might become so, and the hybrid hasn't tested any other charge. The valence-band top is the perfect cell's highest level, moved by r²SCAN's step from its k-point to the true top, and the gap of 5.7 eV is HSE06's by our DFT code.", "As the Fermi level rises through the gap, the defect's charge goes from +2 to 0. (+2/0) lies 3.37 eV above the valence-band top and 2.29 eV below the conduction-band bottom. It takes more than one electron at once (negative U), and there the charge +1 lies 0.37 eV higher. No negative state was found to be stable in the gap.", "Counting from the valence-band top, the study from r²SCAN's energies, in the same gap, has (+2/0) at 3.26 eV.", "At a charge of +2, its nearest Si (at first 1.65 Å away) moves about 0.9 Å outwards. At a charge of 0, its nearest Si (at first 1.65 Å away) moves about 0.1 Å inwards.", "No run was made at a negative charge, since the search stops where PBEsol shows no level of the defect's own for more electrons, so such a state isn't ruled out.", "HSE06 often makes so wide a gap too narrow, by a few tenths of an eV or, in the widest, by over 2 eV, so levels may lie further from one edge or both than is given, and one just inside the true gap may be missed."]}, "run_times": {"this_property": ["Our DFT code, r²SCAN single point (80 atoms, 3×3×3 k-mesh): 11 s on 16 vCPUs (AMD EPYC).", "Our DFT code, HSE06 single point (80 atoms, 2×2×2 k-mesh): 2.9 min on 32 vCPUs (AMD EPYC).", "Our DFT code, r²SCAN single point with band energies (80 atoms, 3×3×3 k-mesh, bands at 4 k-points): 12 s on 16 vCPUs (AMD EPYC).", "Our DFT code, r²SCAN DFPT Γ-point phonons, permittivity and Born charges with their ground state (80 atoms, 3×3×3 k-mesh, further k-points of its own for the field's response): 5.4 min on 16 vCPUs (AMD EPYC).", "pydefect, finite-size charge corrections, 8 runs: 2 to 5 s each on 4 vCPUs, summing to 28 s.", "Its runs, timed or not, include those on the perfect crystal, and the semilocal search for the defect's structures."]}}